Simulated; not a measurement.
{"formula": "LiAcNH", "space_group": "P4/nmm", "property": "effective masses", "method": {"name": "r²SCAN without spin–orbit coupling or phonons, as the bare bands' conductivity masses, averaged over each edge's carriers at 300 K", "program": "The DFT code and BoltzTraP2 26.3.1", "known_error": "In our tests against HSE06 with spin–orbit coupling, r²SCAN's mean masses were 8% off for the electrons of 12 semiconductors and 13% off for the holes of nine, which were mostly too light."}, "notes": ["A carrier's mass is the harmonic mean over directions.", "The distance to the next band is the least at one k-point, among the states within 0.1 eV of the edge.", "Spin–orbit coupling on its heavy atoms can change the masses markedly.", "The remaining notes are on the crystal's structure and ground state.", "With spin–orbit coupling a gap in r²SCAN is usually too narrow, so it needn't be nearer the real one than the gap without."], "caution": "Some of these results are doubtful; see the notes after them.", "values": {"electron_mass_mₑ": 0.39, "electron_masses_by_direction_mₑ": {"in the ab plane": 0.31, "along c": 0.8}, "electron_density_of_states_mass_mₑ": 0.42, "effective_density_of_conduction_states_at_300_K_per_cm3": 6.8e+18, "conduction_bottom_at": "Z", "distance_to_the_next_conduction_band_eV": 1.75, "hole_mass_mₑ": 0.64, "hole_masses_by_direction_mₑ": {"in the ab plane": 0.43, "along c": 19}, "hole_density_of_states_mass_mₑ": 2.9, "effective_density_of_valence_states_at_300_K_per_cm3": 1.2e+20, "valence_top_at": "A", "distance_to_the_next_valence_band_eV": 0.0}, "structure": {"origin_choice": 2, "cell": {"a": 3.859, "c": 7.743}, "sites": [["Li", "2c", 0.25, 0.25, 0.0931], ["Ac", "2c", 0.25, 0.25, 0.6743], ["N", "2c", 0.25, 0.25, 0.3552], ["H", "2a", 0.75, 0.25, 0]], "relaxed_in": "r²SCAN", "starting_structure": "a calculated one from the Alexandria database"}, "ground_state": {"method": "r²SCAN", "program": "dft", "energy_above_hull_meV_per_atom": 0, "magnetic_order": "none"}, "notes_on_the_results": {"notes": ["Two bands meet at the valence top, to within 5 meV.", "With spin–orbit coupling the valence top is at M, so the holes' masses may differ from these.", "A check of the slopes at some points suggests that the interpolation makes the holes about 9% too light.", "The remaining notes are on the crystal's structure and ground state.", "At its size, the gap in r²SCAN is typically 20 to 40% too narrow, by our tests, and can be under half the real one."]}, "run_times": {"this_property": ["r²SCAN single point with band energies, 3 runs (8 atoms, 192 k-points): from 7 s (bands at 1 k-point) to 28 s (bands at 184 k-points) on 4 vCPUs (Intel Xeon), summing to 47 s.", "r²SCAN single point with band energies, 4 runs (8 atoms, 192 k-points): from 6 s (bands at 246 k-points) to 9 s (bands at 320 k-points) on 16 vCPUs (Intel Xeon), summing to 31 s.", "BoltzTraP2, band interpolation and Boltzmann transport (8 atoms, 5 bands, 690 irreducible k-points): 21 s on 4 vCPUs (Intel Xeon).", "Together these used 13 vCPU-minutes."]}}